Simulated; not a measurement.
{"formula": "CoTi3S6", "space_group": "P-31c", "property": "band gap", "method": {"name": "HSE06, without phonons or spin–orbit coupling", "program": "dft", "known_error": "In our tests HSE06 left no gap in two magnets that are measured to have one of about 1 eV or more."}, "notes": ["The calculation keeps the crystal's symmetry, so it could miss a gap that needs orbitals or charges to order, or atoms to pair.", "The remaining notes are on the crystal's structure and ground state.", "Without a U, r²SCAN can turn an insulating sulfide or selenide with moments into a metal, as r²SCAN did GaV₄S₈ in our tests, though most such metals had no gap in HSE06 either.", "r²SCAN can give a metal moments that are too large, or that the real one lacks, and can choose the wrong order."], "caution": "The crystal's structure or ground state is in some doubt; see the notes after the results.", "values": {"band_gap_eV": 0.0}, "measured": ["Measured on Co0.3333TiS2 (alloy): band gap 0 eV (a metal, no gap)."], "structure": {"cell": {"a": 5.902, "c": 11.38}, "sites": [["Co", "2c", "1/3", "2/3", 0.25], ["Ti", "2b", 0, 0, 0], ["Ti", "4f", "1/3", "2/3", 0.5034], ["S", "12i", 0.0038, 0.3351, 0.1262]], "relaxed_in": "r²SCAN", "starting_structure": "a calculated one from the Open Quantum Materials Database"}, "ground_state": {"method": "r²SCAN", "program": "dft", "energy_above_hull_meV_per_atom": 0, "band_gap_eV": 0.0, "magnetic_order": "antiferromagnetic", "kind_of_order_is_decided_in_this_method": false}, "notes_on_the_results": {"notes": ["The remaining notes are on the crystal's structure and ground state.", "The magnetic order is undecided, since the lowest states are too close to rank with confidence."]}, "run_times": {"this_property": ["HSE06 single point with band energies, 2 runs (40 atoms, 20 k-points, bands at 11 k-points, spin-polarised): 3.0 to 4.4 min each on 32 vCPUs (AMD EPYC).", "PBEsol+U single point, 2 runs (40 atoms, 4 k-points, spin-polarised): 39 to 49 s each on 4 vCPUs (AMD EPYC).", "PBEsol+U search for the lowest filling of the orbitals (40 atoms, 4 k-points, spin-polarised, light settings): 23 min on 4 vCPUs (AMD EPYC).", "Together these used 5.6 vCPU-hours."]}}